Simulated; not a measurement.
{"formula": "CaCeF6", "space_group": "Fm-3m", "property": "effective masses", "method": {"name": "r²SCAN without spin–orbit coupling or phonons, as the bare bands' conductivity masses, averaged over each edge's carriers at 300 K", "program": "The DFT code and BoltzTraP2 26.3.1"}, "notes": ["The distance to the next band is the least at one k-point, among the states within 0.1 eV of the edge.", "Values are capped at 50 mₑ. A heavier mass is only rough, and the interpolation's noise can make it far too light.", "Coordinates of k are in the reciprocal axes of the conventional cell.", "The remaining notes are on the crystal's structure and ground state.", "The gap of a halide in r²SCAN is typically 25 to 35% too narrow, by our tests."], "caution": "Some of these results are doubtful; see the notes after them.", "values": {"electron_mass_mₑ": "over 50", "electron_density_of_states_mass_mₑ": "over 50", "conduction_bottom_at": "Γ", "distance_to_the_next_conduction_band_eV": 0.24, "hole_mass_mₑ": 7.1, "hole_density_of_states_mass_mₑ": 43, "effective_density_of_valence_states_at_300_K_per_cm3": 7e+21, "valence_top_at": "near k = (0.29, 0.29, 0)", "distance_to_the_next_valence_band_eV": 0.0}, "structure": {"cell": {"a": 8.839}, "sites": [["Ca", "4a", 0, 0, 0], ["Ce", "4b", 0.5, 0.5, 0.5], ["F", "24e", 0.255, 0, 0]], "relaxed_in": "r²SCAN", "starting_structure": "a calculated one, made by putting other elements into a structure from the Materials Project or the Crystallography Open Database and relaxing it with the learned potential PET-OMat"}, "ground_state": {"method": "r²SCAN", "program": "dft", "energy_above_hull_meV_per_atom": 49, "magnetic_order": "none"}, "notes_on_the_results": {"notes": ["The conduction band comes within 0.02 eV of its bottom at a point near k = (0.29, 0.29, 0) too.", "Electrons, whose edge lies at Γ: 23000 mₑ in all directions. Their band comes within 0.02 eV of that edge at a point near k = (0.29, 0.29, 0), where the gap counts as direct. Their density-of-states mass, with all bands and valleys, is 56 mₑ. At the edge's own wavevector, the next band lies 0.26 eV higher. Among the states within 0.1 eV of the edge, that vertical distance falls to about 0.24 eV.", "HSE06 puts the valence top at Γ, so the holes' masses may differ from these.", "The conduction band may be cerium's 4f, which r²SCAN misplaces."], "on_the_method": {"known_error": "We have no test on bands as narrow as its electrons' and holes', whose masses depend strongly on the functional, and whose real carriers often hop as small polarons."}}, "run_times": {"this_property": ["r²SCAN single point with band energies, 3 runs (8 atoms, 4×4×4 k-mesh): from 5 s (bands at 1 k-point) to 14 s (bands at 112 k-points) on 4 vCPUs (Intel Xeon), summing to 25 s.", "r²SCAN single point with band energies, 3 runs (8 atoms, 4×4×4 k-mesh): from 8 s (bands at 250 k-points) to 11 s (bands at 320 k-points) on 16 vCPUs (Intel Xeon), summing to 28 s.", "BoltzTraP2, band interpolation and Boltzmann transport (8 atoms, 13 bands, 354 irreducible k-points): 10 s on 4 vCPUs (AMD EPYC).", "Together these used 9.8 vCPU-minutes."]}}